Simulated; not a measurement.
{"formula": "Mg2SnGeN4", "space_group": "Pmn2_1", "property": "point defect", "of": {"defect": "Al on Sn's site"}, "method": {"name": "r²SCAN supercell at one k-point, searched from several starting structures in PBEsol, relaxed in VASP, given its energies by single points in our DFT code, corrected for its size, and set against HSE06's band edges", "program": "VASP 6.6.1 for the supercells' structures, with our DFT code for their energies, our DFT code for the band edges and the permittivity, and pydefect 0.10.1 for the correction", "known_error": "Twenty-four acceptors' levels were 0.26 eV from measured ones on average, and mostly too deep, and localised holes were up to 0.8 eV too deep; formation energies were 0.5 eV off for Schottky and Frenkel pairs, nearly all in halides, and a like calculation of neutral oxygen vacancies was 0.8 eV off. All those tests but the oxygen vacancies' had VASP's energies for the supercells, and not our DFT code's. The cells weren't relaxed again in our DFT code, which would usually change the energies only slightly. A capture's relaxation and emission peak are more sensitive to that."}, "notes": ["Charges from +1 to −1 were calculated, in a supercell of 64 atoms whose images lie 10.3 Å apart. There, at one mean-value k-point, away from Γ, VASP relaxed ten defect structures with PBEsol, and then, with r²SCAN, the best at each charge that the defect held. A relaxation stops, often at its first step in the second functional, once it is predicted to gain under 4 meV more in the first or 8 meV in the second, and that gain is counted. One that runs out of steps may have up to 50 meV left. The size correction (after Kumagai and Oba) uses a static permittivity of 7.9 to 9.9 by axis.", "The remaining notes are on the crystal's structure and ground state.", "The gap in r²SCAN is typically 20 to 30% too narrow, by our tests."], "caution": "Some of these results are doubtful; see the notes after them.", "values": {"host_band_gap_eV": 2.73, "stable_charges": [0, -1], "further_charges_may_be_stable": true, "transition_levels": [{"charges": "0/-1", "above_valence_band_eV": 0.98, "below_conduction_band_eV": 1.75, "kind": "hole localised at the defect"}], "formation_energy_with_fermi_level_at_valence_band_top_eV": {"0": 1.73, "-1": 2.71}, "formation_energy_with_fermi_level_in_mid_gap_eV": 1.35, "growth_for_these_energies": {"chemical_potentials_from_elements_at_0_K_eV": {"Al": -2.91, "Sn": 0.0}, "in_equilibrium_with": ["the phases into which the crystal would decompose, in its place", "elemental Sn", "solid MgSnN₂ from the Materials Project", "solid AlN from the Materials Project", "solid Mg₃N₂ from the Materials Project"]}, "unpaired_electrons": {"0": 1, "-1": 0}, "capture_of_a_carrier": {"charge_before": 0, "captures": "electron", "zero_phonon_line_eV": 1.75, "relaxation_energy_eV": 0.55, "mean_phonon_energy_meV": 62, "huang_rhys_factor": 8.9, "classical_barrier_to_nonradiative_capture_eV": 0.65, "emission_peak_if_radiative_eV": 1.2, "emission_width_at_300_K_eV": 0.48}}, "structure": {"cell": {"a": 6.532, "b": 5.856, "c": 5.329}, "sites": [["Mg", "4b", 0.249, 0.1658, 0], ["Sn", "2a", 0, 0.3462, 0.4962], ["Ge", "2a", 0, 0.6665, 0.9935], ["N", "2a", 0, 0.364, 0.1066], ["N", "2a", 0, 0.6693, 0.6445], ["N", "4b", 0.2337, 0.824, 0.1063]], "relaxed_in": "r²SCAN", "starting_structure": "a calculated one from the Alexandria database"}, "ground_state": {"method": "r²SCAN", "program": "our DFT code", "energy_above_hull_meV_per_atom": 19, "magnetic_order": "none"}, "notes_on_the_results": {"notes": ["Aligned by the mean electrostatic potential, HSE06's valence-band top lies 0.59 eV below r²SCAN's, and its conduction-band bottom 0.17 eV above r²SCAN's, whose gap is 1.97 eV with the supercell's settings. These values leave out spin–orbit coupling, which hardly changes the ground state's gap. Unless it is said below, a deep level stays put while those edges move, so its depth changes by that edge's shift.", "The formation energies and levels are from single points in our DFT code with r²SCAN, at the same k-point, on the structures that VASP relaxed: the perfect cell's and the defect's at charges of +1, 0 and −1, and also as the trapped hole distorts it. The elements' energies are our DFT code's too, as the chemical potentials are. The structures, the spins, the orbitals that decide which states count and the relaxation that follows a capture are VASP's. So are r²SCAN's own gap and band edges above, and the energy by which the perfect crystal traps a carrier, which therefore compares only roughly with the energies here.", "At the level (0/−1) the hole is localised on a single N (one with 1 Al, 1 Ge and 2 Mg neighbours). Its energy is taken from the orbital that it empties, in the distorted cell with that orbital filled, since r²SCAN would spread it out, and moves with the valence-band top from r²SCAN to HSE06. It isn't known whether the defect can turn positive, since no starting structure put a second hole into the first one's distortion.", "At a charge of −1, it has 4 N at 1.90 to 1.95 Å, where Sn had 4 N at 2.05 to 2.09 Å. At a charge of 0 the defect has the localised hole. 57% of its orbital is on one N, with 16% in all on two more N nearby. The first N's bond to Ge, of 1.86 Å, lengthens by 0.06 Å, its bond to Al, of 1.92 Å, lengthens by 0.05 Å, and its 2 bonds to Mg, of 2.06 Å, lengthen by 0.10 Å.", "By these energies the crystal can't form from N₂ at 1000 K and 1 bar (−1.03 eV for N), so, of the growths that its competing phases allow, the one that needs the least of that gas is taken, whether or not it is the best. These energies put the crystal 19 meV per atom above its competing phases of other formulas, which is within the functional's error, so it is taken as level with them, which narrows the chemical potentials' range or fixes them.", "At a charge of 0 the defect can capture an electron from the conduction-band bottom, which frees 1.75 eV. The atoms then move, by 1.3 amu^½ Å in mass-weighted distance, and give 0.55 eV to phonons, so the emission peaks at 1.20 eV. Of that relaxation, 0.18 eV is the correction for the cell's size, mostly for the ions' polarisation beyond it. The motion and its forces are only those within the cell. By the forces that set off that motion, the phonons' mean energy is 62 meV, and so the Huang–Rhys factor is 8.9. That makes the band 0.44 eV wide at half its height in the cold, and 0.48 eV at 300 K. The two states' parabolas cross 0.65 eV up, which is the classical barrier to capture without light. Any error in HSE06's gap passes into these energies. Stiff modes rule the phonons' mean energy, so the Huang–Rhys factor is a lower bound. In our tests in GaN, this method's emission peaks were 0.15 to 0.9 eV too low.", "By this method a hole also traps itself in the perfect crystal, by perhaps 0.19 eV, so no more than the rest of its depth binds it to the defect.", "With the Fermi level at the valence-band top, the formation energy is 3.35 eV at a charge of +1. By these runs that charge is never stable, and in a larger cell the defect may not keep it.", "With the Fermi level less than 0.02 eV below the conduction-band bottom its energy is below zero, so it would form until it had pushed the Fermi level back.", "Only the nearest neighbours are listed, so longer bonds may be left out. HSE06 often makes so wide a gap too narrow, by a few tenths of an eV or, in the widest, by over 2 eV, so levels may lie further from one edge or both than is given, and one just inside the true gap may be missed. The edges' error also passes into the formation energies of charged states, and of those with a shallow or localised carrier."]}, "run_times": {"this_property": ["Our DFT code, r²SCAN single point, 6 runs: from 11 s (16 atoms, 48 k-points) to 67 s (64 atoms, 1 k-point, spin-polarised) on 4 vCPUs, summing to 2.5 min.", "Our DFT code, HSE06 single point with band energies (16 atoms, 54 k-points, bands at 2 k-points): 1.7 min on 16 vCPUs (AMD EPYC).", "Our DFT code, r²SCAN single point with band energies, 2 runs (16 atoms, 108 k-points): 14 s (bands at 4 k-points) and 23 s (bands at 14 k-points) on 4 vCPUs.", "Our DFT code, r²SCAN DFPT Γ-point phonons, permittivity and Born charges with their ground state (16 atoms, 72 k-points, further k-points of its own for the field's response): 74 s on 16 vCPUs (AMD EPYC).", "pydefect, finite-size charge corrections, 14 runs: 2 to 4 s each on 4 vCPUs, summing to 32 s.", "Its runs, timed or not, include those on the perfect crystal, and any on an element, but not those behind its hull of competing phases."]}}